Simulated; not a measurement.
{"formula": "Mg2GeS4", "space_group": "Pnma", "property": "point defect", "of": {"defect": "Li on Mg's site", "site": ["Mg", "4c", 0.2307, 0.25, 0.4957]}, "method": {"name": "DD-RSH-CAM supercell at one k-point, with the atoms held where r²SCAN left them after a search in PBEsol, and corrected for its size", "program": "VASP 6.6.1, with our DFT code for the band gap and the permittivities, and pydefect 0.10.1 for the correction", "known_error": "Four deep acceptors' levels were 0.4 to 1.2 eV deeper than measured."}, "notes": ["VASP then ran DD-RSH-CAM on four of the defect's structures and on the perfect cell, with the atoms held. Those are the states that were stable in r²SCAN or might become so, and the hybrid hasn't tested any other charge. The valence-band top is the perfect cell's highest level, moved by r²SCAN's step from its k-point to the true top, and the gap of 4.3 eV is DD-RSH-CAM's by our DFT code. DD-RSH-CAM's share of exact exchange falls from 100% at short range to 20% at long range, which is the inverse of the crystal's electronic permittivity, and is half way between at 0.4 Å.", "This Li has no valence electron left to give once the defect's charge is −1, so at +1 the further holes are on the host's atoms. Only the nearest neighbours are listed, so longer bonds may be left out.", "The remaining notes are on the crystal's structure and ground state.", "The gap in r²SCAN is typically 20 to 30% too narrow, by our tests."], "values": {"host_band_gap_eV": 4.26, "stable_charges": [1, -1], "transition_levels": [{"charges": "+1/-1", "above_valence_band_eV": 1.19, "below_conduction_band_eV": 3.07}]}, "structure": {"cell": {"a": 12.83, "b": 7.463, "c": 6.024}, "sites": [["Mg", "4a", 0, 0, 0], ["Mg", "4c", 0.2307, 0.25, 0.4957], ["Ge", "4c", 0.4107, 0.25, 0.913], ["S", "4c", 0.0685, 0.25, 0.744], ["S", "4c", 0.4075, 0.25, 0.2763], ["S", "8d", 0.167, 0.5179, 0.2492]], "relaxed_in": "r²SCAN", "starting_structure": "a calculated one from the Materials Project"}, "ground_state": {"method": "r²SCAN", "program": "our DFT code", "energy_above_hull_meV_per_atom": 0, "magnetic_order": "none"}, "notes_on_the_results": {"notes": ["Charges from +3 to −1 were calculated, in a supercell of 56 atoms whose images lie 9.6 Å apart. There, at one mean-value k-point, away from Γ, VASP relaxed 16 defect structures with PBEsol, and then, with r²SCAN, the best at each charge that the defect held. A relaxation stops, often at its first step in the second functional, once it is predicted to gain under 4 meV more in the first or 8 meV in the second, and that gain is counted. One that runs out of steps may have up to 50 meV left. The size correction (after Kumagai and Oba) uses a static permittivity of 8.8 to 10.0 by axis. Of two sites it is on the one that is lowest at a charge of −1, by 0.11 eV in PBEsol. Its other charges were started only there, and on another site its levels may differ.", "As the Fermi level rises through the gap, the defect's charge goes from +1 to −1. (+1/−1) lies 1.19 eV above the valence-band top and 3.07 eV below the conduction-band bottom. It takes more than one electron at once (negative U), and there the charge 0 lies 0.42 eV higher.", "Counting from the valence-band top, the study from r²SCAN's energies, in HSE06's gap of 3.5 eV, has (+1/−1) at 0.71 eV. That puts (+1/−1) 2.78 eV below HSE06's conduction-band bottom.", "At a charge of −1, it has 6 S at 2.54 to 2.75 Å, where Mg had 6 S at 2.56 to 2.66 Å. At a charge of +1, it has 6 S at 2.38 to 2.82 Å, where Mg had 6 S at 2.56 to 2.66 Å, and lies 0.5 Å off the site, and 2 S atoms have moved 0.8 to 0.9 Å off their sites, and two S have formed a bond of 2.06 Å."]}, "run_times": {"this_property": ["Our DFT code, r²SCAN DFPT permittivity and Born charges with their ground state (28 atoms, 36 k-points, further k-points of its own for the field's response): 74 s on 16 vCPUs (AMD EPYC).", "Our DFT code, RPA@r²SCAN dielectric matrix at one q-point with its ground state (28 atoms, 2 k-points, 2,406 empty bands, 100 eV screening cutoff): 3.1 min on 16 vCPUs (AMD EPYC).", "Our DFT code, DD-RSH-CAM single point (28 atoms, 18 k-points): 94 s on 32 vCPUs (AMD EPYC).", "Our DFT code, DD-RSH-CAM's screened stand-in single point with band energies (28 atoms, 18 k-points, bands at 1 k-point): 2.2 min on 32 vCPUs (AMD EPYC).", "Our DFT code, r²SCAN single point (28 atoms, 18 k-points): 12 s on 4 vCPUs (AMD EPYC).", "Our DFT code, HSE06 single point with band energies (28 atoms, 18 k-points, bands at 1 k-point): 98 s on 32 vCPUs (AMD EPYC).", "Our DFT code, r²SCAN single point with band energies (28 atoms, 32 k-points, bands at 4 k-points): 22 s on 4 vCPUs (AMD EPYC).", "Our DFT code, r²SCAN DFPT Γ-point phonons, permittivity and Born charges with their ground state (28 atoms, 36 k-points, further k-points of its own for the field's response): 2.9 min on 16 vCPUs (AMD EPYC).", "pydefect, finite-size charge corrections, 27 runs: 2 to 4 s each on 4 vCPUs (AMD EPYC), summing to 67 s.", "Its runs, timed or not, include those on the perfect crystal, and the semilocal search for the defect's structures."]}}